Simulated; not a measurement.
{"formula": "Ba4PtSi3", "space_group": "Pmm2", "property": "orbital make-up of the electronic states", "method": {"name": "r²SCAN, with Löwdin's projections of the states", "program": "our DFT code", "known_error": "In our tests on 61 crystals, our DFT code and VASP agreed within 0.05 eV on a centre and 1 point on a share nine times in ten, but another choice of orbitals often changes a share by 10 to 60% of itself, and typically moves a centre by 0.1 eV, or by 0.3 for an early metal's d and 0.7 for a metal's p."}, "notes": ["Our DFT code projects the states on free atoms' orbitals, made orthogonal by Löwdin's method, and our own script averages over energy, so counts and shares are approximate.", "A shell's centre is the mean energy of the middle 80% of its filled states, over all its element's atoms, and its marks are the means around their 10% and 90% points. Its count includes its share of the bonds, so a formally empty shell has one too.", "Energies are from the Fermi level, and states are counted down to −12 eV, or −17 for Ba 5p and Si 3p. A shell may have gaps between its marks, so its centre is a mean and needn't be a level. Weight in a distant band can pull a mark far out, and the centre too.", "Densities of states are of both spins, and are converged to about 5%, except beside narrow peaks and in dips. Those at the Fermi level are averaged over about 0.1 eV, so beside a steep edge they take in its tail.", "The rest of the states lies in shells that aren't named, such as most elements' outer s, or in no orbital, as between the atoms. Most metals' empty p shells aren't projected on, so their neighbours' counts and shares take in part of that weight.", "The empty d shell of Ba is projected on for the shares, and not for the counts.", "The d shell of Ba is wide enough to take in part of the neighbours' states, so its weight at the Fermi level can be too high.", "These states are calculated without spin–orbit coupling, which would split Ba 5p and Pt 5d."], "structure": {"cell": {"a": 4.28, "b": 5.059, "c": 11.71}, "sites": [["Ba", "1a", 0, 0, 0], ["Ba", "1b", 0, 0.5, 0.4944], ["Ba", "1c", 0.5, 0, 0.7132], ["Ba", "1d", 0.5, 0.5, 0.2106], ["Pt", "1a", 0, 0, 0.3068], ["Si", "1b", 0, 0.5, 0.797], ["Si", "1c", 0.5, 0, 0.396], ["Si", "1d", 0.5, 0.5, 0.9129]], "relaxed_in": "r²SCAN", "starting_structure": "a calculated one from the Alexandria database"}, "values": {"filled_shells": {"Ba 5p": {"electrons_per_atom": 6.0, "centre_eV": -14.19, "lower_mark_eV": -14.6, "upper_mark_eV": -13.9}, "Pt 5d": {"electrons_per_atom": 9.3, "centre_eV": -3.39, "lower_mark_eV": -4.5, "upper_mark_eV": -2.2}, "Si 3p": {"electrons_per_atom": 3.6, "centre_eV": -2.3, "lower_mark_eV": -6.3, "upper_mark_eV": -0.6}}, "states_at_the_fermi_level_per_eV_per_atom": 0.48, "mean_states_per_eV_per_atom_in_ranges_from_the_fermi_level": {"−1.5 to 0 eV": 0.54, "−0.3 to 0 eV": 0.37, "0 to 0.3 eV": 0.63, "0 to 1.5 eV": 0.86}, "shares_at_the_fermi_level_percent": {"Ba 5d": 59, "Si 3p": 21, "Pt 5d": 8, "the rest": 13}, "states_at_the_fermi_level_per_eV_per_atom_of_its_element": {"Ba 5d": 0.57, "Pt 5d": 0.29, "Si 3p": 0.27}}, "ground_state": {"method": "r²SCAN", "program": "our DFT code", "energy_above_hull_meV_per_atom": 91, "magnetic_order": "none"}, "notes_on_the_results": {"notes": ["Within 1.5 eV of the Fermi level the density of states, per eV and atom and averaged over about 0.1 eV, is highest (1.16) at +1.20 eV. Within 1.5 eV of the Fermi level it is lowest (0.33) at −0.25 eV."]}, "run_times": {"this_property": ["Our DFT code, r²SCAN single point with density of states, 2 runs (8 atoms, 168 k-points, 1,170-point k-mesh for the density of states): 33 to 38 s each on 16 vCPUs (AMD EPYC).", "Of these, the runs added for the analysis of the shells (methods run: r²SCAN) used 10 vCPU-minutes.", "Of these, the runs added for the analysis of the Fermi level (methods run: r²SCAN) used 8.8 vCPU-minutes.", "A calculation may also rest on runs that weren't added for it."]}}